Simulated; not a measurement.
{"formula": "CaAl2S4", "space_group": "Cccm", "property": "effective masses", "method": {"name": "r²SCAN without spin–orbit coupling or phonons, as the bare bands' conductivity masses, averaged over each edge's carriers at 300 K", "program": "The DFT code and BoltzTraP2 26.3.1", "known_error": "In our tests against HSE06 with spin–orbit coupling, r²SCAN's mean masses were 8% off for the electrons of 12 semiconductors and 13% off for the holes of nine, which were mostly too light."}, "notes": ["A carrier's mass is the harmonic mean over directions.", "The distance to the next band is the least at one k-point, among the states within 0.1 eV of the edge.", "Coordinates of k are in the reciprocal axes of the conventional cell.", "The remaining notes are on the crystal's structure and ground state.", "The gap in r²SCAN is typically 20 to 30% too narrow, by our tests."], "caution": "Some of these results are doubtful; see the notes after them.", "values": {"electron_mass_mₑ": 0.79, "electron_masses_by_direction_mₑ": {"along b": 0.59, "along a": 0.61, "along c": 2.2}, "electron_density_of_states_mass_mₑ": 1.0, "effective_density_of_conduction_states_at_300_K_per_cm3": 2.5e+19, "conduction_bottom_at": "Γ", "distance_to_the_next_conduction_band_eV": 0.36, "hole_mass_mₑ": 0.91, "hole_masses_by_direction_mₑ": {"along b": 0.53, "along c": 1.2, "along a": 1.6}, "hole_density_of_states_mass_mₑ": 2.2, "effective_density_of_valence_states_at_300_K_per_cm3": 8.4e+19, "valence_top_at": "zone-boundary point k = (0, 0, 0.5)", "distance_to_the_next_valence_band_eV": 0.0}, "structure": {"cell": {"a": 5.938, "b": 10.189, "c": 10.188}, "sites": [["Ca", "4a", 0, 0, 0.25], ["Al", "8l", 0.0012, 0.2631, 0], ["S", "8k", 0.25, 0.25, 0.1674], ["S", "8l", 0.23, 0.9163, 0]], "relaxed_in": "r²SCAN", "starting_structure": "a calculated one from the Alexandria database"}, "ground_state": {"method": "r²SCAN", "program": "dft", "energy_above_hull_meV_per_atom": 14, "magnetic_order": "none"}, "notes_on_the_results": {"notes": ["Two bands meet at the valence top, to within 5 meV.", "HSE06 puts the conduction bottom near k = (0, 0, 0.17), so the electrons' masses may differ from these.", "The remaining notes are on the crystal's structure and ground state.", "The crystal lies 14 meV per atom above another structure of this formula, one from the Materials Project in space group Fddd."]}, "run_times": {"this_property": ["r²SCAN single point with band energies, 2 runs (14 atoms, 32 k-points): 7 s (bands at 1 k-point) and 17 s (bands at 40 k-points) on 4 vCPUs (AMD EPYC).", "r²SCAN single point with band energies, 5 runs (14 atoms, 32 k-points): from 9 s (bands at 222 k-points) to 11 s (bands at 320 k-points) on 16 vCPUs (AMD EPYC), summing to 51 s.", "BoltzTraP2, band interpolation and Boltzmann transport (14 atoms, 6 bands, 737 irreducible k-points): 26 s on 4 vCPUs (AMD EPYC).", "Together these used 17 vCPU-minutes."]}}